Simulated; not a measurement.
{"formula": "Cs3KF4", "space_group": "Cmmm", "property": "effective masses", "method": {"name": "r²SCAN without spin–orbit coupling or phonons, as the bare bands' conductivity masses, averaged over each edge's carriers at 300 K", "program": "The DFT code and BoltzTraP2 26.3.1", "known_error": "In our tests against HSE06 with spin–orbit coupling, r²SCAN's mean masses were 8% off for the electrons of 12 semiconductors and 13% off for the holes of nine, which were mostly too light."}, "notes": ["A carrier's mass is the harmonic mean over directions.", "The distance to the next band is the least at one k-point, among the states within 0.1 eV of the edge.", "Coordinates of k are in the reciprocal axes of the conventional cell.", "The remaining notes are on the crystal's structure and ground state.", "The gap of a halide in r²SCAN is typically 25 to 35% too narrow, by our tests."], "caution": "Some of these results are doubtful; see the notes after them.", "structure": {"cell": {"a": 8.298, "b": 11.701, "c": 4.138}, "sites": [["Cs", "2a", 0, 0, 0], ["Cs", "4f", 0.25, 0.25, 0.5], ["K", "2b", 0.5, 0, 0], ["F", "4h", 0.2685, 0, 0.5], ["F", "4i", 0, 0.2627, 0]], "relaxed_in": "r²SCAN", "starting_structure": "a calculated one from the Alexandria database"}, "values": {"electron_mass_mₑ": 0.5, "electron_masses_by_direction_mₑ": {"along c": 0.48, "along b": 0.51, "along a": 0.52}, "electron_density_of_states_mass_mₑ": 0.53, "effective_density_of_conduction_states_at_300_K_per_cm3": 9.7e+18, "conduction_bottom_at": "Γ", "distance_to_the_next_conduction_band_eV": 0.19, "hole_mass_mₑ": 2.2, "hole_masses_by_direction_mₑ": {"along a": 1.5, "along c": 1.6, "along b": 20}, "hole_density_of_states_mass_mₑ": 8.7, "effective_density_of_valence_states_at_300_K_per_cm3": 6.4e+20, "valence_top_at": "zone-boundary point k = (0, 1, 0.5)", "distance_to_the_next_valence_band_eV": 0.0}, "ground_state": {"method": "r²SCAN", "program": "dft", "energy_above_hull_meV_per_atom": 25, "magnetic_order": "none"}, "notes_on_the_results": {"notes": ["Two bands meet at the valence top, to within 5 meV.", "HSE06 puts the valence top at zone-boundary point k = (0, 0, 0.5), so the holes' masses may differ from these."]}, "run_times": {"this_property": ["r²SCAN single point with band energies (8 atoms, 54 k-points, bands at 54 k-points): 10 s on 4 vCPUs (Intel Xeon).", "r²SCAN single point with band energies, 5 runs (8 atoms, 54 k-points): from 7 s (bands at 203 k-points) to 37 s (bands at 320 k-points) on 16 vCPUs (Intel Xeon), summing to 79 s.", "BoltzTraP2, band interpolation and Boltzmann transport (8 atoms, 8 bands, 761 irreducible k-points): 26 s on 4 vCPUs (AMD EPYC).", "Together these used 23 vCPU-minutes."]}}